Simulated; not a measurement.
{"formula": "TbNb6Sn6", "space_group": "P6/mmm", "property": "relaxed structure and formation energy", "method": {"name": "r²SCAN", "program": "our DFT code", "known_error": "On compounds of trivalent lanthanides with 4f in the core in our tests, it missed measured volumes by 1.5% and five formation enthalpies by 0.1 eV per atom on average. Its competing phases and elements may have used one too. Put on one zero, their energies agreed within 0.13 meV per atom in nine of ten, but about one magnetic run in fifty ended in another state."}, "notes": ["A learned potential took the relaxation's first steps, and DFT finished it. No distortion of lower symmetry was looked for, except any that an order of spins or orbitals brings, so the crystal may be unstable against one.", "The values with spin–orbit coupling rest on a further run, with no atom moved. All the others leave it out. The coupling's change in the states at the Fermi level is from a coarse mesh of k-points, which in our tests left it up to 0.06 per eV per atom off.", "The hull is built from a list of measured and predicted phases of these elements, in the same method. Most of those were relaxed by a learned potential and then loosely by DFT, which in a few left the potential's cell as it was.", "The states at the Fermi level are averaged over about 0.1 eV.", "A label such as Sn1 counts that element's sites, in the structure's order.", "Our list of phases has no other structure of this formula, so none was compared.", "Tb is calculated as trivalent, with its 4f electrons held in the core, so their moment and levels are left out. Its PAW file is pslibrary's, regenerated with an added f projector that was set by agreement with VASP.", "Holding 4f in the core leaves false steps in formation energy from one lanthanide to the next. The energy above the hull mostly cancels these steps. r²SCAN puts grey tin, the reference for Sn, about 0.1 eV per atom too far below white tin, the metal (against the real difference in Mehl et al., arXiv:2010.07168). So a metal's formation energy can be about 0.1 eV too high for each Sn atom, as our fit to measured intermetallics also finds, with a wide scatter. That changes its energy above the hull only where elemental Sn is a competing phase. A frozen 4f shell overstates the lanthanides' contraction. In our r²SCAN tests against measured cells, insulators' volumes were typically 2% too large with Pr or Nd and 1 to 2% too small with Dy to Tm, against 0.5% too large with Y, La or Lu.", "Its values with spin–orbit coupling are our DFT code's without it, plus the changes that VASP finds in r²SCAN, since our DFT code can't add it with our PAW files that hold 4f electrons in the core."], "structure": {"cell": {"a": 5.779, "c": 9.615}, "sites": [["Tb", "1a", 0, 0, 0], ["Nb", "6i", 0.5, 0, 0.2496], ["Sn", "2c", "1/3", "2/3", 0], ["Sn", "2d", "1/3", "2/3", 0.5], ["Sn", "2e", 0, 0, 0.3252]], "relaxed_in": "r²SCAN", "before_relaxation": {"source": "a measured one from the Crystallography Open Database", "space_group": "P6/mmm", "cell": {"a": 5.765, "c": 9.539}, "sites": [["Tb", "1a", 0, 0, 0], ["Nb", "6i", 0.5, 0, 0.2493], ["Sn", "2c", "1/3", "2/3", 0], ["Sn", "2d", "1/3", "2/3", 0.5], ["Sn", "2e", 0, 0, 0.33]]}}, "values": {"formation_energy_eV_per_atom": -0.364, "energy_above_hull_meV_per_atom": 0, "band_gap_eV": 0.0, "states_at_fermi_level_per_eV_per_atom": 0.17, "unenhanced_sommerfeld_coefficient_mJ_per_K2_per_mol_of_atoms": 0.4, "density_g_per_cm3": 8.53, "volume_Å3_per_atom": 21.39, "magnetic_order_without_4f_moments": "none", "formation_energy_with_spin_orbit_eV_per_atom": -0.364, "band_gap_with_spin_orbit_eV": 0.0, "states_at_fermi_level_with_spin_orbit_per_eV_per_atom": 0.17, "dimensions_of_bonding": 3, "is_polar": false, "nearest_neighbours_Å": {"Nb–Nb": 2.89, "Nb–Sn": 2.92, "Tb–Sn": 3.13}, "neighbours": {"Tb": "8 Sn (2 at 3.13 and 6 at 3.34 Å)", "Nb": "4 Nb at 2.89 Å and 6 Sn (2 at 2.92, 2 at 2.93 and 2 at 2.98 Å)", "Sn1": "6 Nb at 2.92 Å, 3 Tb at 3.34 Å and 3 Sn at 3.34 Å", "Sn2": "6 Nb at 2.93 Å and 3 Sn at 3.34 Å", "Sn3": "6 Nb at 2.98 Å, 1 Tb at 3.13 Å and 1 Sn at 3.36 Å"}, "shortest_distances_of_other_pairs_Å": {"Tb–Nb": 3.76}, "lowest_mixture_of_other_formulas": [{"formula": "TbNb6Sn5", "space_group": "R-3m", "share_of_atoms": 0.923, "formation_energy_eV_per_atom": -0.371, "structure_is_by_analogy": true}, {"formula": "Sn", "share_of_atoms": 0.077}], "energy_above_that_mixture_meV_per_atom": -21}, "measured": ["Measured at an unlisted temperature: a = 5.765 Å and c = 9.539 Å (Oshchapovsky et al., Acta Crystallographica E, 2010; COD 2228335). The relaxed volume is 1.3% larger. In the measured cell, the relaxed fractional coordinates put every atom within 0.05 Å of its measured place.", "The measured Néel temperature is 2.91 K, on a single crystal (Pervin et al., Physical Review B, 2026). The calculation holds the 4f electrons of Tb in the core, and so leaves out their moments.", "Measured: volume 21.12 Å³/atom (293 K, diffraction)."], "notes_on_the_results": {"notes": ["The formation energy is relative to hcp Tb (taken without spin, though weak 5d moments would lower it by about 20 meV per atom), bcc Nb and grey Sn.", "The relaxed crystal is itself among the listed phases, one from the Materials Project, and the Materials Project or the COD lists a sample in its space group.", "No lower state came from starting with parallel spins."]}, "run_times": {"relaxation_and_ground_state": ["The learned potential PET-OMat, first guess at the structure, which DFT may not use (13 atoms): 8 s on 4 vCPUs (AMD EPYC).", "Our DFT code, r²SCAN single point, 5 runs (13 atoms): from 10 s (144 k-points, light settings) to 21 s (405 k-points) on 4 vCPUs (AMD EPYC), summing to 74 s.", "Our DFT code, r²SCAN relaxation (13 atoms, 196 k-points, 5 steps): 12 s on 16 vCPUs (AMD EPYC).", "Our DFT code, r²SCAN single point with band energies (13 atoms, 196 k-points, bands at 90 k-points): 13 s on 16 vCPUs (AMD EPYC)."]}}